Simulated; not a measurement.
{"formula": "Sn6SiO8", "space_group": "F-43m", "property": "point defect", "of": {"defect": "Si vacancy"}, "method": {"name": "r²SCAN supercell at one k-point, searched from several starting structures in PBEsol, corrected for its size, and set against HSE06's band edges", "program": "VASP 6.6.1, with our DFT code for the band edges and the permittivity, and pydefect 0.10.1 for the correction", "known_error": "This sort of defect wasn't checked systematically, but donors' levels deeper than 0.1 eV were 0.4 eV from measured ones on average, and anion vacancies' 0.6 eV; formation energies were 0.5 eV off for Schottky and Frenkel pairs, nearly all in halides, and a like calculation of neutral oxygen vacancies was 0.8 eV off."}, "notes": ["The remaining notes are on the crystal's structure and ground state.", "The gap in r²SCAN is typically 20 to 30% too narrow, by our tests."], "caution": "Some of these results are doubtful; see the notes after them.", "values": {"stable_charges": null, "transition_levels": null, "formation_energy_with_fermi_level_at_valence_band_top_eV": null, "formation_energy_with_fermi_level_in_mid_gap_eV": null}, "structure": {"cell": {"a": 10.358}, "sites": [["Sn", "24f", 0.2411, 0, 0], ["Si", "4c", 0.25, 0.25, 0.25], ["O", "16e", 0.1579, 0.1579, 0.1579], ["O", "16e", 0.8964, 0.8964, 0.8964]], "relaxed_in": "r²SCAN", "starting_structure": "a calculated one from the Open Quantum Materials Database"}, "ground_state": {"method": "r²SCAN", "program": "our DFT code", "energy_above_hull_meV_per_atom": 54, "magnetic_order": "none"}, "notes_on_the_results": {"notes": ["Charges from +2 to −4 were calculated, in a supercell of 60 atoms whose images lie 10.4 Å apart. There, at one mean-value k-point, away from Γ, VASP relaxed 26 defect structures with PBEsol, and then, with r²SCAN, the best at each charge that the defect held. A relaxation stops, often at its first step in the second functional, once it is predicted to gain under 4 meV more in the first or 8 meV in the second, and that gain is counted. One that runs out of steps may have up to 50 meV left. The size correction (after Kumagai and Oba) uses a static permittivity of 14.3.", "The band edges are HSE06's, by our DFT code, 2.2 eV apart. Aligned by the mean electrostatic potential, HSE06's valence-band top lies 0.27 eV below r²SCAN's, and its conduction-band bottom 0.19 eV above r²SCAN's, whose gap is 1.74 eV with the supercell's settings. These values leave out spin–orbit coupling, which hardly changes the ground state's gap. Unless it is said below, a deep level stays put while those edges move, so its depth changes by that edge's shift.", "The defect's levels aren't settled, since at a charge of +2, 0, −2 and −3 the whole cell rearranged. Started from the same rearrangement, the perfect supercell falls by 0.11 eV in PBEsol, so at the search's rough settings the crystal itself isn't stable.", "The study goes on without counting those runs of the defect, so none of the numbers below is settled. That leaves no calculated state at a charge of +2 and −3, though one there may be stable. It may lie far lower, so any formation energy below may be far too high, and any charge beyond those that were calculated is a guess. Started from the distortion around one of the defect's states, the perfect supercell falls by 0.11 eV in PBEsol, and each state's energy may hold a gain of that kind. As the Fermi level rises through the gap, the defect's charge goes from 0 to −1, then −2, then −3, then −4. (0/−1) isn't settled: at a charge of 0, a state that holds its hole may be missing. (−1/−2) isn't settled: at a charge of −1, a further hole may well be held like the one before it, but this method can't show by how much. (−2/−3) isn't settled: at a charge of −2, a state that holds its hole may be missing. (−3/−4) isn't settled: at a charge of −3, a state that holds its hole may be missing. It isn't known whether the defect can turn positive.", "At a charge of −4, its 4 nearest O (at first 1.65 Å away) move about 0.4 Å outwards.", "Formation energy, not settled: 3.79 eV with the Fermi level in mid-gap (7.34 eV or less at the valence-band top and −0.62 eV at the conduction-band bottom), under the conditions of growth that favour the defect most, with a chemical potential, counted from the element at 0 K, of −3.46 eV for Si, in equilibrium with elemental Sn, solid SiO₂ from the Materials Project and solid SnO₂ from the Materials Project. Where the energy is below zero, the defect would form until it had moved the Fermi level. These energies put the crystal 54 meV per atom above its competing phases of other formulas, so it is taken as level with them, which narrows the chemical potentials' range or fixes them.", "At a charge of +2, 0, −1, −2 and −3 at least one starting structure didn't settle, or rearranged the whole cell, and is left out. At a charge of −2 or above, the vacancy's holes can bond the anions around it in many ways. So further starting structures brought those anions together, or moved one towards the empty site. The most promising new structures, if any, were also relaxed in r²SCAN, and count where it finds them clearly lower. A still lower one isn't ruled out. Not every starting structure settled in the search for a distortion that traps a hole at a charge of −4, so a lower state at a charge of −3 may have been missed.", "These further numbers aren't settled. States at a charge of +2, 0, −2 and −3 aren't counted, since the whole cell rearranged. If they are counted, then by r²SCAN's own states, at +2, +1, 0, −2, −3 and −4, (−2/−3) lies 0.80 eV below the conduction-band bottom, (−3/−4) lies 0.18 eV inside the conduction band, the uncounted state at a charge of +2 misses being stable by 3.08 eV and the uncounted state at a charge of 0 misses being stable by 2.54 eV. A carrier in a wide orbital is counted from its band edge there, and moves with it from r²SCAN to HSE06. The energy of so spread a hole depends on the cell. At its one k-point, the perfect crystal's highest filled level lies 0.14 eV below the valence-band top. A rearranged cell's energy may include the 0.11 eV that the perfect supercell gains too. The formation energy in mid-gap is then 2.21 eV, under the conditions of growth that favour the defect most. At a charge of −3 the search for a trapped hole found one that is bound by 1.81 eV, but without the hole that structure relaxes in PBEsol to 1.12 eV below the counted one at −4.", "The remaining notes are on the crystal's structure and ground state.", "Another structure of this formula, a measured one (COD 9010609) in space group P6_3mc, lies 9 meV per atom below the crystal."]}, "run_times": {"this_property": ["Our DFT code, r²SCAN single point (15 atoms, 4×4×4 k-mesh): 11 s on 4 vCPUs (AMD EPYC).", "Our DFT code, HSE06 single point (15 atoms, 4×4×4 k-mesh): 22 s on 16 vCPUs (AMD EPYC).", "Our DFT code, r²SCAN single point with band energies (15 atoms, 4×4×4 k-mesh, bands at 4 k-points): 11 s on 4 vCPUs (AMD EPYC).", "Our DFT code, r²SCAN DFPT Γ-point phonons, permittivity and Born charges with their ground state (15 atoms, 4×4×4 k-mesh, further k-points of its own for the field's response): 47 s on 16 vCPUs (AMD EPYC).", "pydefect, finite-size charge corrections, 30 runs: 2 to 4 s each on 4 vCPUs, summing to 70 s.", "Its runs, timed or not, include those on the perfect crystal, and any on an element, but not those behind its hull of competing phases."]}}